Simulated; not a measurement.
{"formula": "C4H4N6O4", "space_group": "P2_1/c", "property": "spin–orbit splittings at the band edges", "method": {"name": "r²SCAN with spin–orbit coupling", "program": "dft", "known_error": "In our tests on 11 semiconductors with no atom heavier than tellurium, r²SCAN's split-off energies were typically 5% under the measured ones (in Carrier and Wei, arXiv:cond-mat/0403409), while its gaps are usually too narrow, and its spin splittings have had only one test against measurement (Sakano et al., arXiv:1205.3005)."}, "notes": ["The bands, and so the gap, were made self-consistent with spin–orbit coupling, with no atom moved.", "The crystal has an inversion, which with time reversal keeps every level twofold, so no band's spins are split.", "Coordinates of k are in the reciprocal axes of the conventional cell."], "caution": "The crystal's structure or ground state is in some doubt; see the notes after the results.", "structure": {"cell": {"a": 8.961, "b": 12.795, "c": 6.243, "beta": 106.11}, "sites": [["C", "4e", 0.0387, 0.1145, 0.271], ["C", "4e", 0.0907, 0.2217, 0.2819], ["C", "4e", 0.2745, 0.0567, 0.2605], ["C", "4e", 0.3349, 0.1624, 0.2821], ["H", "4e", 0.0452, 0.1234, 0.7776], ["H", "4e", 0.1131, 0.705, 0.7287], ["H", "4e", 0.4409, 0.6327, 0.2173], ["H", "4e", 0.5105, 0.2638, 0.3024], ["O", "4e", 0.1577, 0.494, 0.2552], ["O", "4e", 0.2057, 0.6566, 0.209], ["O", "4e", 0.3048, 0.6196, 0.702], ["O", "4e", 0.4933, 0.0198, 0.7398], ["N", "4e", -0.0003, 0.6963, 0.7194], ["N", "4e", 0.1167, 0.5862, 0.2317], ["N", "4e", 0.1308, 0.037, 0.2565], ["N", "4e", 0.2383, 0.2405, 0.2902], ["N", "4e", 0.367, 0.533, 0.7397], ["N", "4e", 0.4799, 0.1873, 0.2924]], "relaxed_in": "r²SCAN+rVV10", "starting_structure": "a measured one from the Crystallography Open Database"}, "values": {"r²SCAN_gap_without_the_coupling_eV": 1.89, "r²SCAN_gap_with_the_coupling_eV": 1.89, "valence_top_at": "near k = (0.08, 0, 0.25)", "conduction_bottom_at": "near k = (0.17, 0, −0.5)", "valence_spin_splitting_meV": 0, "valence_spin_splitting_coefficient_α_eV_Å": 0, "conduction_spin_splitting_meV": 0, "conduction_spin_splitting_coefficient_α_eV_Å": 0}, "ground_state": {"method": "r²SCAN+rVV10", "program": "dft", "energy_above_hull_meV_per_atom": 463, "magnetic_order": "none"}, "notes_on_the_results": {"notes": ["Without the coupling, neither edge is a threefold level that lies clear of the other bands, so no split-off energy is given.", "The remaining notes are on the crystal's structure and ground state.", "Its volume ends 6% smaller than in the measured structure from which it began. The calculation leaves out thermal and zero-point expansion.", "In our tests on crystals of molecules, so narrow a gap in r²SCAN+rVV10 was typically 25 to 40% narrower than HSE06's, which may itself be too narrow."]}, "run_times": {"this_property": ["r²SCAN single point, 2 runs (72 atoms): 9 s (12 k-points) and 31 s (60 k-points) on 16 vCPUs (Intel Xeon).", "r²SCAN single point with band energies, 3 runs (72 atoms, 12 k-points): from 15 s (bands at 21 k-points) to 36 s (bands at 20 k-points) on 16 vCPUs (Intel Xeon), summing to 83 s.", "r²SCAN+SOC single point with band energies (72 atoms, 12 k-points, with a search for the band edges over many further k-points): 1.8 min on 16 vCPUs (Intel Xeon).", "Together these used 61 vCPU-minutes."]}}